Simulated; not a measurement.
{"formula": "La2SiO5", "space_group": "P2_1/c", "property": "point defect", "of": {"defect": "Zr on La's site", "site": ["La", "4e", 0.0106, 0.125, 0.233]}, "method": {"name": "HSE06 supercell at one k-point, with the atoms held where r²SCAN left them after a search in PBEsol, and corrected for its size", "program": "VASP 6.6.1, with our DFT code for the band gap and the permittivities, and pydefect 0.10.1 for the correction", "known_error": "Twenty donors' levels were 0.13 eV from measured ones on average, but the eight deeper than 0.1 eV were 0.3 off and the worst 1.2."}, "notes": ["The remaining notes are on the crystal's structure and ground state.", "The gap in r²SCAN is typically 20 to 30% too narrow, by our tests."], "caution": "Some of these results are doubtful; see the notes after them.", "structure": {"cell": {"a": 9.307, "b": 7.591, "c": 7.023, "beta": 108.86}, "sites": [["La", "4e", 0.0106, 0.125, 0.233], ["La", "4e", 0.3895, 0.1566, 0.0947], ["Si", "4e", 0.299, 0.5755, 0.0421], ["O", "4e", 0.112, 0.1269, 0.9531], ["O", "4e", 0.1207, 0.6313, 0.9944], ["O", "4e", 0.2916, 0.0725, 0.3674], ["O", "4e", 0.3656, 0.0372, 0.7515], ["O", "4e", 0.4087, 0.7412, 0.0529]], "relaxed_in": "r²SCAN", "starting_structure": "a calculated one from the Materials Project"}, "values": {"host_band_gap_eV": 6.24, "stable_charges": [1, 0, -1, -2], "transition_levels": [{"charges": "+1/0", "above_valence_band_eV": 5.41, "below_conduction_band_eV": 0.83}, {"charges": "0/-1", "above_valence_band_eV": 5.74, "below_conduction_band_eV": 0.5}, {"charges": "-1/-2", "above_valence_band_eV": 5.91, "below_conduction_band_eV": 0.33}]}, "ground_state": {"method": "r²SCAN", "program": "our DFT code", "energy_above_hull_meV_per_atom": 0, "magnetic_order": "none"}, "notes_on_the_results": {"notes": ["Charges from +1 to −3 were calculated, in a supercell of 64 atoms whose images lie 9.7 Å apart. There, at one mean-value k-point, away from Γ, VASP relaxed 21 defect structures with PBEsol, and then, with r²SCAN, the best at each charge that the defect held. A relaxation stops, often at its first step in the second functional, once it is predicted to gain under 4 meV more in the first or 8 meV in the second, and that gain is counted. One that runs out of steps may have up to 50 meV left. The size correction (after Kumagai and Oba) uses a static permittivity of 13.3 to 15.9 by axis. Of two sites it is on the one that is lowest at a charge of +1, by 1.02 eV in PBEsol. Its other charges were started only there, and on another site its levels may differ.", "VASP then ran HSE06 on five of the defect's structures and on the perfect cell, with the atoms held. Those are the states that were stable in r²SCAN or might become so, and the hybrid hasn't tested any other charge. The valence-band top is the perfect cell's highest level, moved by r²SCAN's step from its k-point to the true top, and the gap of 6.2 eV is HSE06's by our DFT code.", "As the Fermi level rises through the gap, the defect's charge goes from +1 to 0, then −1, then −2. (+1/0) lies 5.41 eV above the valence-band top and 0.83 eV below the conduction-band bottom. (0/−1) lies 5.74 eV above the valence-band top and 0.50 eV below the conduction-band bottom. (−1/−2) lies 5.91 eV above the valence-band top and 0.33 eV below the conduction-band bottom.", "Counting from the valence-band top, the study from r²SCAN's energies, in the same gap, has (+1/0) at 5.26 eV; (0/−1) at 5.60 eV; (−1/−2) at 5.82 eV.", "At a charge of +1, it has 7 O at 2.06 to 2.61 Å, where La had 7 O at 2.39 to 2.64 Å. At a charge of 0, with one unpaired electron and 83% of the atoms' spin on three La and one Zr, it has 7 O at 2.01 to 2.75 Å, where La had 7 O at 2.39 to 2.64 Å, and lies 0.3 Å off the site. At a charge of −1, it has 6 O at 2.00 to 2.45 Å, where La had 7 O at 2.39 to 2.64 Å, and lies 0.3 Å off the site. At a charge of −2, with one unpaired electron and 62% of the atoms' spin on one Zr, it has 6 O at 1.99 to 2.50 Å, where La had 7 O at 2.39 to 2.64 Å, and lies 0.3 Å off the site.", "Where Zr has a partly filled d or f shell, its levels are less sure, since its structures and spins are r²SCAN's, and a hybrid too can misplace such a shell. Much of the conduction-band bottom lies on La, whose 4f levels r²SCAN misplaces, so the defect's levels are less sure than usual.", "Places off the site weren't searched at a charge of +1, and so small an ion may lie lower at one. Only the nearest neighbours are listed, so longer bonds may be left out.", "The charge −1 is stable by only 0.08 eV, which is within this method's error, so it may not be stable at all. HSE06 often makes so wide a gap too narrow, by a few tenths of an eV or, in the widest, by over 2 eV, so levels may lie further from one edge or both than is given, and one just inside the true gap may be missed.", "The remaining notes are on the crystal's structure and ground state.", "Learned potentials relaxed some other structures of this formula and put them higher, and DFT didn't calculate them, so one may still be lower."]}, "run_times": {"this_property": ["Our DFT code, r²SCAN single point (32 atoms, 24 k-points): 11 s on 4 vCPUs (AMD EPYC).", "Our DFT code, HSE06 single point with band energies (32 atoms, 12 k-points, bands at 4 k-points): 3.3 min on 16 vCPUs (AMD EPYC).", "Our DFT code, r²SCAN single point with band energies (32 atoms, 54 k-points, bands at 4 k-points): 13 s on 16 vCPUs (Intel Xeon).", "Our DFT code, r²SCAN DFPT Γ-point phonons, permittivity and Born charges with their ground state (32 atoms, 24 k-points, further k-points of its own for the field's response): 65 s on 16 vCPUs (AMD EPYC).", "pydefect, finite-size charge corrections, 26 runs: 2 to 3 s each on 4 vCPUs, summing to 62 s.", "Its runs, timed or not, include those on the perfect crystal, and the semilocal search for the defect's structures."]}}